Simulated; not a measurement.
{"formula": "YCuSn2", "space_group": "P4/nmm", "property": "electric field gradients and quadrupole couplings", "method": {"name": "r²SCAN", "program": "dft", "known_error": "In our tests on 74 crystals, 83 quadrupole couplings of various elements lay typically 10% from the measured ones, and within 25% four times in five, though small ones can be far off."}, "notes": ["The gradients are for atoms at rest. Vzz is the tensor's principal value of largest size. A coupling is the size of eQVzz/h, for the isotope's tabulated quadrupole moment Q (Stone, IAEA, INDC(NDS)-0833, 2021). A site's number counts its element's sites in the structure's order.", "Spin–orbit coupling is left out, which can move the gradients at and beside Sn. In our tests it moved some heavy elements' by next to nothing, and Bi's in Bi₂Se₃ by over half.", "The remaining notes are on the crystal's structure and ground state.", "r²SCAN puts grey tin, the reference for Sn, about 0.1 eV per atom too far below white tin, the metal (against the real difference in Mehl et al., arXiv:2010.07168). So a metal's formation energy can be about 0.1 eV too high for each Sn atom, as our fit to measured intermetallics also finds, with a wide scatter. That changes its energy above the hull only where elemental Sn is a competing phase."], "caution": "Some of these results are doubtful; see the notes after them.", "values": {"sites": {"Y": {"Vzz_1e21_V_per_m2": 0.08, "asymmetry": 0.0}, "Cu": {"Vzz_1e21_V_per_m2": -0.48, "asymmetry": 0.0, "Vzz_axis": "along c", "isotope": "63Cu", "quadrupole_coupling_size_MHz": 2.55, "highest_NQR_line_MHz": 1.28}, "Sn1": {"Vzz_1e21_V_per_m2": -15.2, "asymmetry": 0.0}, "Sn2": {"Vzz_1e21_V_per_m2": 15.1, "asymmetry": 0.0}}}, "structure": {"origin_choice": 2, "cell": {"a": 4.351, "c": 9.475}, "sites": [["Y", "2c", 0.25, 0.25, 0.236], ["Cu", "2a", 0.75, 0.25, 0], ["Sn", "2b", 0.75, 0.25, 0.5], ["Sn", "2c", 0.25, 0.25, 0.8413]], "relaxed_in": "r²SCAN", "starting_structure": "a calculated one from the Alexandria database"}, "ground_state": {"method": "r²SCAN", "program": "dft", "energy_above_hull_meV_per_atom": 32, "magnetic_order": "none"}, "notes_on_the_results": {"notes": ["By Löwdin's projections, Cu's d orbitals hold 9.74 electrons, and dxy + dx²−y² − (dxz + dyz)/2 − dz² is +0.02, with z along the axis of Vzz. These counts move charge from anions to cations, so they compare only between sites with like neighbours, and to about 0.03 electron. A positive imbalance makes Vzz more positive, but uneven p orbitals, which aren't counted, often outweigh it.", "At Y, Sn1 and Sn2, a coarser mesh of k-points may change the gradient by up to a quarter, or by 0.04 × 10²¹ V/m² where it is small."]}, "run_times": {"this_property": ["r²SCAN single point with electric field gradients (8 atoms, 2,250 k-points): 13 s on 16 vCPUs (AMD EPYC).", "r²SCAN single point with electric field gradients (8 atoms, 1,024 k-points): 23 s on 4 vCPUs (AMD EPYC).", "r²SCAN single point (8 atoms, 486 k-points): 21 s on 4 vCPUs (AMD EPYC).", "Together these used 6.4 vCPU-minutes."]}}